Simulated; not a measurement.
{"material": "amorphous SiO₂/largely crystalline HfO₂ with an oxide layer of 50% Ba and 50% La, at 3.6×10¹⁴ cations/cm²", "family": "thinner and thicker dipole layers between amorphous silica and largely crystalline hafnia", "design": {"dopant": "La", "codopant": "Ba", "share": 50, "cations": 4}, "added_cations_1e14_per_cm2": {"Ba": 1.81, "La": 1.81}, "method": "Learned potentials made this structure. NEP89 quenched the two films, and PET-MAD relaxed them, and then, with every mass set to 25 u, melted the middle of the stack at 5000 K, held it at 3200 K for 4.5 ps, cooled it to 1400 K in 9 ps and then to 100 K, and relaxed it. r²SCAN at 500 eV (PAW, Γ point, dipole correction) then relaxed it for up to 12 steps, towards 0.12 eV/Å. Atoms tagged 0 stayed where the potentials put them, and those tagged 2 moved as one body. The undoped stacks' and crystalline oxides' values were calculated beforehand in the DFT code, with the same PAW files. A threshold shift is the vacuum step of a blank, which is the same stack with a layer of HfO₂, less this stack's. The blank's layer has as many cations as this one. What HSE06 adds to the blank is taken from a blank with eight. No cell was tested for whether bonds still join the silica to the hafnia.", "check_against_measurements": "At this dose the method failed its check. With La, Al and Y, mean shifts from the blank were 0.165 V off, where predicting no shift gives 0.166, though the three came out in the measured order. From the stack with no layer, which wasn't the check's zero, they were 0.05 V off. The measured values were interpolated or scaled from other doses, and the other elements and quantities are unchecked at this one. No measured shift was compared for Ba. Measured with La alone, in other stacks: −55 mV for each 10¹⁴/cm² (Suarez-Segovia et al., IEEE Electron Device Letters), and −0.35 V from a cap of unknown dose (Sato et al., VLSI Symposium 2008).", "limits": "There is no silicon channel, gate metal or fixed charge, and the layer was put at the interface by hand. The potentials have no explicit long-range electrostatics. PET-MAD's energies favour large dipoles more than r²SCAN's do, so it probably exaggerates differences between layers. The slab's free faces can set its gap. The melt's height is fixed by an assumed volume for each oxide, which the added thickness mostly repeats.", "note": "This is one small glass. Its step scatters from glass to glass by 0.6 to 1.2 V, depending on the layer, so only the mean of many is a prediction. A state's shares are as the DFT code divides it among the atoms, and another division would give other shares.", "zero_of_the_shifts": "The blank only adds HfO₂ to HfO₂, which should shift nothing, yet its vacuum step lies 0.21 ± 0.05 V from that of the stack with no layer, for an unknown cause. So the zero of these shifts is unsure by about that much, and those from the blank were mostly more negative than the measured ones.", "threshold_shift_of_all_cells_V": {"mean": -0.642, "standard_error": 0.069, "cells": 128, "mean_from_the_stack_with_no_layer": -0.429}, "r2SCAN": {"vacuum_step_hafnia_less_silica_eV": -1.049, "slab_gap_eV": 4.074, "highest_filled_state_shares": {"O": 0.94, "Si": 0.0, "Hf": 0.06, "Ba": 0.0, "La": 0.0}, "lowest_empty_state_shares": {"O": 0.49, "Si": 0.01, "Hf": 0.43, "Ba": 0.03, "La": 0.04}, "threshold_shift_V": 0.372, "largest_force_left_eV_per_angstrom": 0.435, "dopants": {"Ba": {"effective_coordination_number": 3.97, "oxygen_bond_angstrom": 2.552, "share_of_its_oxygens_on_Si": 0.62, "share_of_its_oxygens_on_Hf": 0.5}, "La": {"effective_coordination_number": 5.26, "oxygen_bond_angstrom": 2.417, "share_of_its_oxygens_on_Si": 0.4, "share_of_its_oxygens_on_Hf": 0.7}}, "Si_O_Si_bridges": 45, "oxygens_on_one_Si": 6, "O_O_bonds": 0}, "structure_from_the_learned_potentials": {"cell_angstrom": [10.5, 10.5, 28.0], "elements": "O Si O Si O O O O O O Si O Si O O O O Si O Si O O O Si O O Si O O O O Si Si Si O O Si O Si O O O O O O O Si Si Si O Si O Si Si O Si O O O O Si O Si Si O O O O O O Si O O Hf O O O O O O O Hf O O Hf O O Hf Hf Hf Hf O O O O O Hf O O O O O Hf O Hf Hf Hf O Hf O Hf Hf O O O Hf O Hf Hf O O O O Hf O O O O O O Hf O O Hf O O Hf O O Hf Hf O O O O O Ba O La La O O Ba", "tags": "100011000101101101011011100110011111000111001110001001111000010000000100112112122211122211122211212112212121122112112112212212222112221121122211111111111", "positions_angstrom": [[1.174, 2.811, 10.447], [8.499, 0.38, 6.426], [6.005, 5.307, 8.019], [9.253, 5.872, 6.962], [6.258, 2.53, 12.066], [6.897, 3.848, 9.99], [2.183, 1.842, 8.207], [8.112, 10.235, 7.87], [0.698, 2.908, 6.287], [6.327, 8.898, 9.185], [9.8, 2.844, 7.134], [9.826, 6.05, 10.772], [0.963, 1.676, 9.328], [5.594, 0.103, 7.4], [1.72, 2.204, 12.978], [7.725, 0.379, 12.234], [1.512, 9.627, 7.876], [6.268, 7.834, 10.391], [10.091, 1.973, 8.47], [9.055, 7.114, 9.827], [4.327, 4.245, 9.663], [7.318, 10.379, 5.414], [6.448, 0.831, 9.938], [4.313, 5.488, 10.7], [6.332, 8.436, 11.852], [7.854, 5.862, 6.129], [1.434, 7.113, 6.112], [10.085, 10.007, 12.459], [2.863, 8.363, 9.845], [1.994, 0.681, 5.847], [9.397, 4.352, 7.5], [0.189, 9.486, 11.014], [9.168, 0.85, 12.862], [0.672, 2.861, 12.014], [9.321, 6.322, 13.456], [4.978, 6.861, 10.174], [5.011, 2.874, 6.212], [5.503, 6.865, 5.911], [4.252, 7.87, 5.919], [7.536, 6.853, 10.248], [1.235, 8.349, 11.648], [0.787, 0.237, 10.165], [9.069, 6.907, 8.225], [4.816, 9.271, 5.203], [9.624, 8.621, 10.152], [2.78, 5.958, 11.01], [6.645, 4.009, 11.596], [2.5, 8.381, 8.268], [2.096, 2.129, 6.603], [8.59, 2.023, 6.404], [2.662, 7.589, 11.29], [5.71, 4.23, 5.63], [5.738, 3.947, 8.895], [9.457, 5.329, 12.2], [8.005, 4.541, 12.247], [6.306, 0.962, 11.596], [0.234, 4.372, 12.412], [1.685, 7.072, 7.732], [0.053, 6.23, 5.994], [9.991, 10.393, 6.12], [1.025, 9.971, 6.346], [5.315, 4.979, 11.93], [6.66, 10.376, 8.582], [6.28, 5.552, 6.418], [3.852, 8.416, 7.386], [5.303, 1.534, 5.33], [3.381, 3.003, 6.178], [5.571, 2.79, 7.756], [1.128, 8.597, 5.517], [9.722, 2.068, 11.994], [5.718, 0.02, 5.777], [2.946, 6.941, 5.426], [2.634, 3.018, 17.307], [8.398, 9.32, 17.308], [6.463, 9.265, 20.977], [2.809, 5.565, 17.039], [10.238, 8.442, 18.015], [6.461, 4.018, 20.978], [10.384, 2.842, 17.891], [8.214, 3.692, 22.789], [8.213, 8.944, 22.79], [4.711, 5.133, 21.272], [4.505, 8.247, 15.463], [1.512, 0.341, 19.026], [1.171, 9.798, 17.329], [9.962, 9.266, 20.973], [1.22, 1.25, 22.737], [8.212, 10.381, 21.264], [0.898, 4.201, 17.033], [3.155, 1.486, 18.602], [9.358, 2.046, 16.309], [9.965, 1.292, 20.782], [4.714, 1.25, 22.736], [2.959, 4.019, 20.979], [6.372, 10.085, 17.001], [7.998, 10.378, 19.078], [4.713, 10.38, 21.264], [4.714, 0.07, 19.082], [1.21, 3.69, 22.797], [7.863, 7.453, 17.938], [6.386, 6.795, 14.117], [6.462, 6.542, 20.787], [2.962, 7.796, 22.368], [1.144, 5.62, 19.065], [2.961, 2.543, 22.364], [4.391, 4.254, 17.039], [9.962, 2.546, 22.365], [2.565, 8.343, 17.822], [3.004, 6.628, 18.69], [1.208, 8.943, 22.791], [1.212, 5.131, 21.271], [9.778, 6.588, 18.669], [4.34, 4.806, 15.076], [2.964, 1.296, 20.776], [4.989, 2.537, 18.131], [4.515, 6.606, 14.269], [4.708, 3.69, 22.792], [6.447, 6.222, 18.67], [4.505, 9.199, 17.281], [9.965, 4.015, 20.978], [8.205, 1.253, 22.734], [6.247, 5.212, 16.973], [1.218, 6.503, 22.74], [1.211, 10.382, 21.263], [8.231, 5.318, 19.193], [2.967, 6.546, 20.784], [2.96, 9.271, 20.982], [9.962, 6.542, 20.787], [8.214, 6.502, 22.742], [4.944, 7.647, 18.474], [6.522, 1.155, 18.5], [6.46, 1.293, 20.778], [4.713, 8.94, 22.79], [6.463, 7.794, 22.369], [3.234, 0.28, 16.985], [7.599, 2.159, 17.16], [9.962, 7.798, 22.366], [9.834, 0.197, 16.904], [4.574, 5.195, 19.054], [6.46, 2.545, 22.362], [8.214, 5.132, 21.269], [4.712, 6.5, 22.746], [8.968, 1.08, 14.428], [1.439, 9.797, 15.404], [10.378, 3.585, 15.456], [5.189, 0.266, 12.509], [0.599, 7.934, 14.215], [8.375, 8.42, 15.448], [6.682, 9.196, 13.849], [8.119, 6.004, 15.445], [3.431, 7.623, 12.75], [10.106, 5.852, 16.862], [3.154, 0.833, 14.174]]}, "structure_after_r2SCAN": {"cell_angstrom": [10.5, 10.5, 28.0], "elements": "O Si O Si O O O O O O Si O Si O O O O Si O Si O O O Si O O Si O O O O Si Si Si O O Si O Si O O O O O O O Si Si Si O Si O Si Si O Si O O O O Si O Si Si O O O O O O Si O O Hf O O O O O O O Hf O O Hf O O Hf Hf Hf Hf O O O O O Hf O O O O O Hf O Hf Hf Hf O Hf O Hf Hf O O O Hf O Hf Hf O O O O Hf O O O O O O Hf O O Hf O O Hf O O Hf Hf O O O O O Ba O La La O O Ba", "tags": "100011000101101101011011100110011111000111001110001001111000010000000100112112122211122211122211212112212121122112112112212212222112221121122211111111111", "positions_angstrom": [[1.274, 2.839, 10.401], [8.499, 0.38, 6.426], [6.005, 5.307, 8.019], [9.253, 5.872, 6.962], [6.368, 2.649, 12.025], [6.942, 3.962, 9.956], [2.183, 1.842, 8.207], [8.112, 10.235, 7.87], [0.698, 2.908, 6.287], [6.265, 9.021, 9.383], [9.8, 2.844, 7.134], [9.856, 6.088, 10.58], [0.978, 1.687, 9.319], [5.594, 0.103, 7.4], [1.593, 2.277, 12.998], [7.814, 0.446, 11.979], [1.512, 9.627, 7.876], [6.144, 7.827, 10.459], [10.091, 1.973, 8.47], [9.031, 7.22, 9.793], [4.338, 4.179, 9.694], [7.318, 10.379, 5.414], [6.506, 1.017, 9.786], [4.299, 5.513, 10.601], [5.88, 8.122, 12.001], [7.854, 5.862, 6.129], [1.434, 7.113, 6.112], [10.121, 10.147, 12.378], [2.883, 8.4, 9.825], [1.994, 0.681, 5.847], [9.397, 4.352, 7.5], [0.174, 9.526, 10.982], [9.216, 0.992, 12.657], [0.691, 2.951, 11.925], [9.584, 6.539, 13.219], [4.985, 6.806, 9.937], [5.011, 2.874, 6.212], [5.503, 6.865, 5.911], [4.252, 7.87, 5.919], [7.548, 7.036, 10.368], [1.141, 8.316, 11.561], [0.848, 0.252, 10.141], [9.069, 6.907, 8.225], [4.816, 9.271, 5.203], [9.581, 8.728, 10.087], [2.769, 5.971, 10.9], [6.741, 4.14, 11.559], [2.5, 8.381, 8.268], [2.096, 2.129, 6.603], [8.59, 2.023, 6.404], [2.567, 7.596, 11.21], [5.71, 4.23, 5.63], [5.738, 3.947, 8.895], [9.584, 5.465, 12.049], [8.1, 4.7, 12.217], [6.398, 1.101, 11.435], [0.339, 4.491, 12.264], [1.685, 7.072, 7.732], [0.053, 6.23, 5.994], [9.991, 10.393, 6.12], [1.025, 9.971, 6.346], [5.385, 5.147, 11.864], [6.66, 10.376, 8.582], [6.28, 5.552, 6.418], [3.852, 8.416, 7.386], [5.303, 1.534, 5.33], [3.381, 3.003, 6.178], [5.571, 2.79, 7.756], [1.128, 8.597, 5.517], [9.72, 2.226, 11.782], [5.718, 0.02, 5.777], [2.946, 6.941, 5.426], [2.796, 3.273, 16.857], [8.648, 9.574, 16.925], [6.639, 9.521, 20.491], [2.953, 5.805, 16.555], [10.466, 8.715, 17.639], [6.636, 4.274, 20.492], [10.618, 3.046, 17.539], [8.389, 3.948, 22.303], [8.388, 9.199, 22.304], [4.886, 5.388, 20.786], [4.835, 8.535, 14.942], [1.716, 0.556, 18.561], [1.365, 10.013, 16.848], [10.137, 9.522, 20.488], [1.395, 1.506, 22.251], [8.387, 10.637, 20.778], [1.076, 4.457, 16.723], [3.321, 1.709, 18.107], [9.508, 2.304, 15.979], [10.14, 1.548, 20.296], [4.889, 1.506, 22.25], [3.135, 4.275, 20.493], [6.578, 10.335, 16.505], [8.174, 10.684, 18.632], [4.889, 10.636, 20.778], [4.88, 0.302, 18.579], [1.386, 3.946, 22.311], [8.069, 7.768, 17.68], [6.836, 6.94, 13.99], [6.638, 6.798, 20.301], [3.137, 8.052, 21.882], [1.329, 5.802, 18.604], [3.137, 2.799, 21.878], [4.571, 4.496, 16.555], [10.138, 2.802, 21.879], [2.771, 8.554, 17.302], [3.199, 6.861, 18.205], [1.383, 9.199, 22.305], [1.388, 5.386, 20.785], [9.939, 6.88, 18.247], [4.589, 5.125, 14.628], [3.14, 1.552, 20.29], [5.144, 2.766, 17.629], [4.955, 6.823, 13.683], [4.883, 3.946, 22.306], [6.636, 6.462, 18.205], [4.7, 9.428, 16.767], [10.141, 4.271, 20.492], [8.381, 1.509, 22.248], [6.462, 5.371, 16.575], [1.394, 6.758, 22.254], [1.386, 10.638, 20.777], [8.427, 5.536, 18.694], [3.142, 6.802, 20.298], [3.136, 9.526, 20.496], [10.137, 6.798, 20.301], [8.39, 6.758, 22.256], [5.127, 7.872, 17.942], [6.67, 1.395, 18.037], [6.636, 1.548, 20.292], [4.889, 9.196, 22.304], [6.639, 8.05, 21.883], [3.377, 0.506, 16.46], [7.762, 2.482, 16.775], [10.138, 8.054, 21.88], [10.077, 0.466, 16.494], [4.739, 5.44, 18.568], [6.636, 2.801, 21.876], [8.39, 5.388, 20.783], [4.888, 6.755, 22.26], [8.912, 1.315, 14.187], [1.556, 9.719, 14.932], [10.308, 3.983, 15.173], [5.3, 0.311, 12.249], [1.196, 7.449, 14.342], [8.633, 8.648, 15.171], [7.005, 9.322, 13.782], [8.415, 5.875, 15.13], [3.327, 7.672, 12.629], [10.403, 6.204, 16.452], [3.182, 0.64, 13.669]]}, "run_times": ["melt and quench of 2 cells with the learned potential PET-MAD, 64 runs (153 atoms): 1,863 to 4,908 s each on 4 vCPUs (AMD EPYC, Intel Xeon).", "r²SCAN relaxation, 128 runs (153 atoms): 119 to 816 s each on 16 vCPUs (AMD EPYC, Intel Xeon).", "HSE06 single point, 4 runs (153 atoms): 329 to 444 s each on 16 vCPUs (AMD EPYC)."]}